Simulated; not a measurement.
{"formula": "NaSm3SiS7", "space_group": "P6_3", "property": "Bader charges", "method": {"name": "r²SCAN, with Bader's analysis of the density", "program": "our DFT code", "known_error": "In our tests on ten compounds of lanthanides with 4f in the core, our DFT code's charge on the lanthanide was 0.03 to 0.08 e higher than VASP's, and no other element's differed by more."}, "notes": ["A Bader charge is not an oxidation state: in a salt it's usually smaller, and in an alloy it also counts how the atoms share the space.", "Our own script averages the atoms' charges, and gives any maximum of the density on a bond between two like atoms of a non-metal or metalloid to those atoms.", "The remaining notes are on the crystal's structure and ground state.", "Sm is calculated as trivalent, with its 4f electrons held in the core, so their moment and levels are left out. Its PAW file is pslibrary's, regenerated with an added f projector that was set by agreement with VASP.", "The gap in r²SCAN is usually too narrow, but the 4f levels that are left out, above all Pr's and Tb's, can really lie inside a wide gap, and make the real one narrower still."], "structure": {"cell": {"a": 10.157, "c": 5.732}, "sites": [["Na", "2a", 0, 0, 0], ["Sm", "6c", 0.1252, 0.3608, 0.269], ["Si", "2b", "1/3", "2/3", 0.8576], ["S", "2b", "1/3", "2/3", 0.4911], ["S", "6c", 0.0895, 0.2584, 0.7487], ["S", "6c", 0.1131, 0.5904, 0.0039]], "relaxed_in": "r²SCAN", "starting_structure": "a calculated one from the Materials Project"}, "values": {"mean_charges_e": {"Na": 0.82, "Sm": 1.98, "Si": 2.71, "S": -1.35}, "mean_basin_volumes_Å3": {"Na": 7.5, "Sm": 17.8, "Si": 5.4, "S": 27.1}}, "ground_state": {"method": "r²SCAN", "program": "our DFT code", "energy_above_hull_meV_per_atom": 24, "magnetic_order_without_4f_moments": "none"}, "run_times": {"this_property": ["Our DFT code, r²SCAN single point with Bader charges (24 atoms, 112 k-points): 10 s on 16 vCPUs (AMD EPYC)."]}}